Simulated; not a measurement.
{"formula": "Zn2SnSiP4", "space_group": "I-4", "property": "point defect", "of": {"defect": "Gd on Zn's site", "site": ["Zn", "2c", 0, 0.5, 0.25]}, "method": {"name": "HSE06 supercell at one k-point, with the atoms held where r²SCAN left them after a search in PBEsol, and corrected for its size, with the 4f electrons of Gd held in the core, as many as Gd³⁺ has", "program": "VASP 6.6.1, with our DFT code for the band gap and the permittivities, and pydefect 0.10.1 for the correction", "known_error": "This sort of defect wasn't checked systematically, but donors' levels deeper than 0.1 eV were 0.3 eV from measured ones on average, and anion vacancies' 0.5 eV; any level at which the 4f shell of Gd gains or loses an electron is missing, and so is any charge that needs one."}, "notes": ["The 4f electrons of Gd are held in the core, so any band edge, level or trapping that they would bring is left out.", "This Gd has its usual valence at a charge of +1, so at −1 the last electrons may be trapped on the host's atoms beside it. Only the nearest neighbours are listed, so longer bonds may be left out.", "The remaining notes are on the crystal's structure and ground state.", "The gap in r²SCAN is typically 20 to 30% too narrow, by our tests."], "caution": "Some of these results are doubtful; see the notes after them.", "values": {"host_band_gap_eV": 1.95, "stable_charges": [1, -1], "further_charges_may_be_stable": true, "transition_levels": [{"charges": "+1/-1", "above_valence_band_eV": 1.84, "below_conduction_band_eV": 0.11}]}, "structure": {"cell": {"a": 5.512, "c": 10.9}, "sites": [["Zn", "2a", 0, 0, 0], ["Zn", "2c", 0, 0.5, 0.25], ["Sn", "2b", 0, 0, 0.5], ["Si", "2d", 0, 0.5, 0.75], ["P", "8g", 0.2284, 0.2482, 0.8667]], "relaxed_in": "r²SCAN", "starting_structure": "a calculated one from the Open Quantum Materials Database"}, "ground_state": {"method": "r²SCAN", "program": "our DFT code", "energy_above_hull_meV_per_atom": 9, "magnetic_order": "none"}, "notes_on_the_results": {"notes": ["Charges from +1 to −3 were calculated, in a supercell of 48 atoms whose images lie 10.3 Å apart. There, at one mean-value k-point, away from Γ, VASP relaxed 23 defect structures with PBEsol, and then, with r²SCAN, the best at each charge that the defect held. A relaxation stops, often at its first step in the second functional, once it is predicted to gain under 4 meV more in the first or 8 meV in the second, and that gain is counted. One that runs out of steps may have up to 50 meV left. The size correction (after Kumagai and Oba) uses a static permittivity of 12.1. Of two sites it is on the one that is lowest at a charge of +1, by 0.36 eV in PBEsol. Its other charges were started only there, and on another site its levels may differ.", "VASP then ran HSE06 on three of the defect's structures and on the perfect cell, with the atoms held. Those are the states that were stable in r²SCAN or might become so, and the hybrid hasn't tested any other charge. The valence-band top is the perfect cell's highest level, moved by r²SCAN's step from its k-point to the true top, and the gap of 1.9 eV is HSE06's by our DFT code. These values leave out spin–orbit coupling, which narrows the ground state's gap by 0.02 eV.", "As the Fermi level rises through the gap, the defect's charge goes from +1 to −1. (+1/−1) lies 1.84 eV above the valence-band top and 0.11 eV below the conduction-band bottom. It takes more than one electron at once, but there the charge 0 lies 0.03 eV higher, so near that a negative U isn't shown.", "Counting from the valence-band top, the study from r²SCAN's energies, in the same gap, has (+1/−1) at 1.80 eV.", "At a charge of +1, it has 4 P at 2.69 Å, where Zn had 4 P at 2.39 Å. At a charge of −1, it has 4 P at 2.66 to 2.78 Å and 1 Sn at 3.15 Å, where Zn had 4 P at 2.39 Å, and lies 0.6 Å off the site, and one P atom has moved 0.8 Å away from the defect's site.", "The level (+1/−1) lies so near the conduction-band bottom that the charge −1 may not be stable."]}, "run_times": {"this_property": ["Our DFT code, r²SCAN single point (8 atoms, 4×4×4 k-mesh): 6 s on 4 vCPUs (Intel Xeon 6975P-C).", "Our DFT code, HSE06 single point with band energies (8 atoms, 5×5×5 k-mesh, bands at 6 k-points): 51 s on 16 vCPUs (AMD EPYC).", "Our DFT code, r²SCAN single point with band energies (8 atoms, 128 k-points, bands at 4 k-points): 5 s on 4 vCPUs (Intel Xeon 6975P-C).", "Our DFT code, r²SCAN DFPT Γ-point phonons, permittivity and Born charges with their ground state (8 atoms, 5×5×5 k-mesh, further k-points of its own for the field's response): 18 s on 16 vCPUs (AMD EPYC).", "pydefect, finite-size charge corrections, 27 runs: 2 to 3 s each on 4 vCPUs (AMD EPYC), summing to 66 s.", "Its runs, timed or not, include those on the perfect crystal, and the semilocal search for the defect's structures."]}}